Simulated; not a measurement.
{"formula": "Fe2SnCl8", "space_group": "C2/m", "property": "refractive index and optical absorption", "method": {"name": "r²SCAN+U+rVV10 by independent particles, moved to HSE06's gap, without excitons, local fields, phonons or spin–orbit coupling", "program": "dft", "known_error": "We have no test on magnets, and in our tests on 54 other crystals with direct gaps over 1.2 eV, it missed the refractive index measured below the gap by 3% on average."}, "notes": ["In a magnet one shift for all transitions is crude, and those within an ion's own shell, which colour many such crystals, are missing. Local fields would lower the index and the absorption most for light polarised perpendicular to its chains.", "The onsets share the error of HSE06's gap. In our tests on 44 magnetic insulators of 3d metals, HSE06 missed the measured gap, mostly an edge of absorption, by 0.7 eV on average, and was usually too wide.", "Coordinates of k are in the reciprocal axes of the conventional cell.", "The remaining notes are on the crystal's structure and ground state.", "A non-collinear magnetic order, of which none was calculated, may be lower.", "In our tests on five chlorides and bromides, the gap in r²SCAN with a U was up to 1.5 eV too narrow.", "r²SCAN+U+rVV10 can choose the wrong magnetic order, or give one to a crystal that really has none."], "caution": "The crystal's structure or ground state is in some doubt; see the notes after the results.", "structure": {"cell": {"a": 12.748, "b": 7.377, "c": 6.671, "beta": 101.9}, "sites": [["Fe", "4i", 0.1995, 0, 0.666], ["Sn", "2a", 0, 0, 0], ["Cl", "4i", 0.1771, 0, 0.3249], ["Cl", "4i", 0.3708, 0, 0.781], ["Cl", "8j", 0.1115, 0.2301, 0.7736]], "relaxed_in": "r²SCAN+U+rVV10 (U = 2.5 eV on Fe)", "starting_structure": "a calculated one from the Alexandria database"}, "values": {"refractive_index_at_long_wavelengths": 2.0, "electronic_permittivity": 3.99, "refractive_index_at_589_nm": 2.21, "refractive_index_at_589_nm_by_polarisation": {"along b": 1.92, "at 36° from a": 2.24, "at 24° from c": 2.45}, "birefringence_at_long_wavelengths": 0.261, "birefringence_at_589_nm": 0.531, "abbe_number": null, "onset_of_direct_absorption_at_1_per_μm_eV": 2.45, "onset_above_band_gap_eV": 0.0, "onset_of_direct_absorption_at_10_per_μm_eV": 2.54, "direct_absorption_at_589_nm_per_μm": 0, "efficiency_of_an_ideal_solar_cell_0.5_μm_thick_by_direct_absorption_percent": 12.9}, "ground_state": {"method": "r²SCAN+U+rVV10", "program": "dft", "energy_above_hull_meV_per_atom": 145, "magnetic_order": "antiferromagnetic"}, "notes_on_the_results": {"notes": ["Every transition is moved up by 0.71 eV, which makes the least direct gap 2.45 eV, as in HSE06. That is also its band gap.", "The transition across r²SCAN+U+rVV10's least direct gap, at the zone-boundary point k = (1, 0, 0), is weak: its Kane energy 2|p|²/m is 0.37 eV, as a mean over polarisations. The first transition at that point whose mean Kane energy is 1 eV or more lies 2.78 eV higher. But absorption is strong just above that gap, so the transition across the least direct gap doesn't describe the edge.", "Some polarisation reaches 1 per μm at 2.45 eV, and at 2.74 eV all of them do, a spread of 0.29 eV. The first polarisation lies at 14° from c and the last along b, 90° apart.", "Up to 9 eV, the mean ε₂, smoothed by 0.1 eV, has 6 peaks, of which the lowest in energy and the most prominent are 3.6 at 2.7 eV, 3.1 at 4.0 eV, 3.8 at 5.7 eV and 4.4 at 6.1 eV.", "The mean index rises by 0.5579 from 656 to 486 nm, for an Abbe number of 2.2, which doesn't count, since the crystal absorbs at or near those wavelengths.", "Sunlight (AM1.5G) offers 6.8 mA/cm² above the band gap of 2.45 eV, of which a film 500 nm thick on a mirror, with no reflection at its front, absorbs 6.5. With only the radiative loss of a perfect absorber with that gap, a film's efficiency would be 12.9%.", "The remaining notes are on the crystal's structure and ground state.", "The crystal's relaxation moved far from the starting structure."]}, "run_times": {"this_property": ["HSE06 single point with band energies (11 atoms, 3×3×3 k-mesh, bands at 5 k-points, spin-polarised): 41 s on 16 vCPUs (Intel Xeon).", "r²SCAN+U+rVV10 single point with independent-particle optics (11 atoms, 135 k-points, 116 bands, k·p interpolation between the k-points, spin-polarised): 95 s on 16 vCPUs (Intel Xeon).", "r²SCAN+U+rVV10 single point with independent-particle optics (11 atoms, 135 k-points, 1 k-point for the optics, 31 empty bands, spin-polarised): 73 s on 16 vCPUs (AMD EPYC).", "Together these used 56 vCPU-minutes."]}}